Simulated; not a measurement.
{"formula": "SrCrO4", "space_group": "I4_1/a", "property": "point defect", "of": {"defect": "As on Cr's site"}, "method": {"name": "HSE06 supercell at one k-point, with the atoms held where r²SCAN left them after a search in PBEsol, and corrected for its size", "program": "VASP 6.6.1, with our DFT code for the band gap and the permittivities, and pydefect 0.10.1 for the correction", "known_error": "Only two deep acceptors' levels were checked, which were 0.06 and 0.13 eV deeper than measured; it binds localised holes less deeply than our study in r²SCAN, by up to 2 eV in the widest gaps."}, "notes": ["Charges from +3 to −1 were calculated, in a supercell of 60 atoms whose images lie 10.3 Å apart. There, at one mean-value k-point, away from Γ, VASP relaxed 20 defect structures with PBEsol, and then, with r²SCAN, the best at each charge that the defect held. A relaxation stops, often at its first step in the second functional, once it is predicted to gain under 4 meV more in the first or 8 meV in the second, and that gain is counted. One that runs out of steps may have up to 50 meV left. The size correction (after Kumagai and Oba) uses a static permittivity of 8.1 to 12.0 by axis.", "This As has no valence electron left to give once the defect's charge is −1, so at +1 the further holes are on the host's atoms. Only the nearest neighbours are listed, so longer bonds may be left out.", "In such a compound of Cr, HSE06's gap may be too wide as well as too narrow, and the levels' depths err with it.", "The remaining notes are on the crystal's structure and ground state.", "In a chromate or an alkali metal's vanadate, the gap in r²SCAN can be too wide, as four were by 15 to 23% in our tests."], "caution": "Some of these results are doubtful; see the notes after them.", "values": {"host_band_gap_eV": 3.85, "stable_charges": null, "transition_levels": [{"charges": "+2/+1", "above_valence_band_eV": null, "below_conduction_band_eV": null}, {"charges": "+1/0", "above_valence_band_eV": null, "below_conduction_band_eV": null}, {"charges": "0/-1", "above_valence_band_eV": 1.06, "below_conduction_band_eV": 2.79}]}, "structure": {"origin_choice": 2, "cell": {"a": 5.189, "c": 12.325}, "sites": [["Sr", "4a", 0, 0.25, 0.125], ["Cr", "4b", 0, 0.25, 0.625], ["O", "16f", 0.1067, 0.0101, 0.6995]], "relaxed_in": "r²SCAN", "starting_structure": "a calculated one from the Open Quantum Materials Database"}, "ground_state": {"method": "r²SCAN", "program": "our DFT code", "energy_above_hull_meV_per_atom": 14, "magnetic_order": "none"}, "notes_on_the_results": {"notes": ["VASP then ran HSE06 on four of the defect's structures and on the perfect cell, with the atoms held. Those are the states that were stable in r²SCAN or might become so, and the hybrid hasn't tested any other charge. The valence-band top is the perfect cell's highest level, moved by r²SCAN's step from its k-point to the true top, and the gap of 3.8 eV is HSE06's by our DFT code.", "The study in r²SCAN has these doubts. The closed shell at a charge of +1 came out unstable beside a stable open one, from whose structure it wasn't started. So a lower form or spin of it may have been missed, and its energy and levels aren't settled. By this method a hole also traps itself in the perfect crystal, by 0.45 eV, so no more than the rest of its depth binds it to the defect. The hybrid ran only on its structures, so a level beside a charge of +1 isn't settled here either.", "As the Fermi level rises through the gap, the defect's charge seems to go from +2 to +1, then 0, then −1. (+2/+1) isn't settled, and came out 0.82 eV above the valence-band top and 3.03 eV below the conduction-band bottom. (+1/0) isn't settled, and came out 0.92 eV above the valence-band top and 2.93 eV below the conduction-band bottom. (0/−1) lies 1.06 eV above the valence-band top and 2.79 eV below the conduction-band bottom.", "Counting from the valence-band top, the study from r²SCAN's energies, in the same gap, has (+2/0) unsettled at 0.40 eV; (0/−1) at 1.66 eV. That study's energy at a charge of 0 isn't plain r²SCAN's, whose self-interaction tends to spread a carrier. The trapped hole's energy is taken from its orbital, as calculated in the same structure without that carrier. Not all of that study's levels are settled.", "At a charge of −1, it has 4 O at 1.70 Å, where Cr had 4 O at 1.64 Å. At a charge of 0, with one unpaired electron and 62% of the atoms' spin on one O, it has 4 O at 1.68 to 1.75 Å, where Cr had 4 O at 1.64 Å. At a charge of +1, it has 5 O at 1.65 to 1.94 Å, where Cr had 4 O at 1.64 Å, and lies 0.7 Å off the site, and one O atom has moved 1.2 Å off its site, and two O have formed a bond of 1.54 Å. At a charge of +2, with one unpaired electron and 69% of the atoms' spin on one O, it has 4 O at 1.63 to 1.83 Å, where Cr had 4 O at 1.64 Å (of which 1 O is now 2.40 Å away), and lies 1.1 Å off the site, and one O atom has moved 1.4 Å off its site, and two O have formed a bond of 1.39 Å.", "At a charge of 0, HSE06 leaves a force of 1.1 eV/Å, net of any in the perfect cell, on an atom, so that state might gain up to some tenths of an eV by relaxing. With self-interaction taken out, the study in r²SCAN traps a hole 1.66 eV from the valence-band top, at a charge of 0. Methods can differ by half an eV or more on such a carrier, even on one structure.", "The remaining notes are on the crystal's structure and ground state.", "The crystal lies 14 meV per atom above another structure of this formula, a measured one (COD 9014695) in space group P2_1/c."]}, "run_times": {"this_property": ["Our DFT code, r²SCAN single point (12 atoms, 75 k-points): 6 s on 4 vCPUs (Intel Xeon 6975P-C).", "Our DFT code, HSE06 single point with band energies (12 atoms, 75 k-points, bands at 2 k-points): 30 s on 16 vCPUs (Intel Xeon).", "Our DFT code, r²SCAN single point with band energies (12 atoms, 128 k-points, bands at 4 k-points): 11 s on 4 vCPUs (Intel Xeon).", "Our DFT code, r²SCAN DFPT Γ-point phonons, permittivity and Born charges with their ground state (12 atoms, 128 k-points, further k-points of its own for the field's response): 23 s on 16 vCPUs (AMD EPYC).", "pydefect, finite-size charge corrections, 28 runs: 2 to 3 s each on 4 vCPUs, summing to 69 s.", "Its runs, timed or not, include those on the perfect crystal, and the semilocal search for the defect's structures."]}}